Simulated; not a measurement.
{"formula": "Se", "space_group": "P3_121", "property": "point defect", "of": {"defect": "S on Se's site"}, "method": {"name": "r²SCAN+rVV10 supercell at one k-point, searched from several starting structures in PBEsol, corrected for its size, and set against HSE06's band edges", "program": "VASP 6.6.1, with our DFT code for the band edges and the permittivity, and pydefect 0.10.1 for the correction", "known_error": "This sort of defect wasn't checked systematically, but donors' levels deeper than 0.1 eV were 0.4 eV from measured ones on average, and anion vacancies' 0.6 eV; formation energies were 0.5 eV off for Schottky and Frenkel pairs, nearly all in halides, and a like calculation of neutral oxygen vacancies was 0.8 eV off."}, "notes": ["Charges from +2 to −2 were calculated, in a supercell of 54 atoms whose images lie 12.5 Å apart. There, at one mean-value k-point, away from Γ, VASP relaxed 15 defect structures with PBEsol, and then, with r²SCAN+rVV10, the best at each charge that the defect held. A relaxation stops, often at its first step in the second functional, once it is predicted to gain under 4 meV more in the first or 8 meV in the second, and that gain is counted. One that runs out of steps may have up to 50 meV left. The size correction (after Kumagai and Oba) uses a static permittivity of 9.9 to 15.6 by axis."], "caution": "Some of these results are doubtful; see the notes after them.", "values": {"host_band_gap_eV": 1.57, "stable_charges": [0, -2], "transition_levels": [{"charges": "0/-2", "above_valence_band_eV": 1.49, "below_conduction_band_eV": 0.08}], "formation_energy_with_fermi_level_at_valence_band_top_eV": {"0": 0.14, "-1": 2.04, "-2": 3.12}, "formation_energy_with_fermi_level_in_mid_gap_eV": 0.14, "growth_for_these_energies": {"favours_the_defect": "most", "chemical_potentials_from_elements_at_0_K_eV": {"S": 0.0, "Se": 0.0}, "in_equilibrium_with": ["elemental S"]}, "capture_of_a_carrier": {"charge_before": -2, "captures": "hole", "zero_phonon_line_eV": 1.08, "relaxation_energy_eV": 0.34, "mean_phonon_energy_meV": 10, "huang_rhys_factor": 33.5, "classical_barrier_to_nonradiative_capture_eV": 0.4, "emission_peak_if_radiative_eV": 0.74, "emission_width_at_300_K_eV": 0.31}}, "structure": {"cell": {"a": 4.299, "c": 5.036}, "sites": [["Se", "3a", 0.2282, 0, "1/3"]], "relaxed_in": "r²SCAN+rVV10", "starting_structure": "a measured one from the Crystallography Open Database"}, "ground_state": {"method": "r²SCAN+rVV10", "program": "our DFT code", "energy_above_hull_meV_per_atom": 0, "magnetic_order": "none"}, "notes_on_the_results": {"notes": ["Aligned by the mean electrostatic potential, HSE06's valence-band top lies 0.20 eV below r²SCAN+rVV10's, and its conduction-band bottom 0.31 eV above r²SCAN+rVV10's, whose gap is 1.06 eV with the supercell's settings. Unless it is said below, a deep level stays put while those edges move, so its depth changes by that edge's shift.", "The level (0/−2) takes more than one electron at once (negative U), and there the charge −1 lies 0.41 eV higher.", "At a charge of 0, it has 2 Se at 2.22 to 2.26 Å, where Se had 2 Se at 2.39 Å. At a charge of −2, it has 2 Se at 2.15 to 2.60 Å, where Se had 2 Se at 2.39 Å (of which 1 Se is now 3.62 Å away), and lies 1.5 Å off the site, and 3 Se atoms have moved 0.6 to 0.8 Å off their sites.", "At a charge of −2 the defect can capture a hole from the valence-band top, which frees 1.08 eV. The atoms then move, by 7.7 amu^½ Å in mass-weighted distance, and give 0.34 eV to phonons, so the emission peaks at 0.74 eV. By the forces that set off that motion, the phonons' mean energy is 10 meV, and so the Huang–Rhys factor is 33. That makes the band 0.14 eV wide at half its height in the cold, and 0.31 eV at 300 K. The two states' parabolas cross 0.40 eV up, which is the classical barrier to capture without light. Any error in HSE06's gap passes into these energies. This capture is at the level (−1/−2), 1.08 eV above the valence-band top and 0.49 eV below the conduction-band bottom. That isn't among the levels above, since the state at a charge of −1 misses being stable by 0.41 eV where it comes nearest. In that state, with one unpaired electron and 70% of the atoms' spin on three Se, it has 2 Se at 2.16 to 2.48 Å, where Se had 2 Se at 2.39 Å (of which 1 Se is now 3.47 Å away), and lies 1.6 Å off the site. Stiff modes rule the phonons' mean energy, so the Huang–Rhys factor is a lower bound. In our tests in GaN, this method's emission peaks were 0.15 to 0.9 eV too low.", "At a charge of −2 at least one starting structure didn't settle, or rearranged the whole cell, and is left out. That near the conduction-band bottom, and at so high a charge, (0/−2) may not lie in the gap at all, given the error of the correction for the cell's size.", "With the Fermi level less than 0.01 eV below the conduction-band bottom its energy is below zero, so it would form until it had pushed the Fermi level back.", "The level (0/−2) lies inside r²SCAN's own conduction band, and would leave the gap if it moved with that edge to HSE06's. Only the nearest neighbours are listed, so longer bonds may be left out.", "The remaining notes are on the crystal's structure and ground state.", "At its size, the gap in r²SCAN+rVV10 is typically 20 to 40% too narrow, by our tests, and can be under half the real one."]}, "run_times": {"this_property": ["Our DFT code, r²SCAN single point, 2 runs (3 atoms): 6 s (135 k-points) and 7 s (486 k-points) on 4 vCPUs (AMD EPYC).", "Our DFT code, r²SCAN single point with band energies, 6 runs (3 atoms): from 5 s (135 k-points, bands at 32 k-points) to 8 s (135 k-points, bands at 106 k-points) on 4 vCPUs (AMD EPYC), summing to 39 s.", "Our DFT code, HSE06 single point with band energies (3 atoms, 243 k-points, bands at 5 k-points): 43 s on 16 vCPUs (AMD EPYC).", "Our DFT code, r²SCAN DFPT Γ-point phonons, permittivity and Born charges with their ground state (3 atoms, 288 k-points, 12×12×12 k-mesh for the density and further k-points of its own for the field's response): 79 s on 4 vCPUs (AMD EPYC).", "pydefect, finite-size charge corrections, 17 runs: 2 to 4 s each on 4 vCPUs, summing to 44 s.", "Its runs, timed or not, include those on the perfect crystal, and any on an element, but not those behind its hull of competing phases."]}}